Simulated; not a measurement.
{"formula": "BaTiPoO6", "space_group": "P-31c", "property": "spin–orbit splittings at the band edges", "method": {"name": "r²SCAN with spin–orbit coupling", "program": "dft", "known_error": "In our tests on 11 semiconductors with no atom heavier than tellurium, r²SCAN's split-off energies were typically 5% under the measured ones (in Carrier and Wei, arXiv:cond-mat/0403409), while its gaps are usually too narrow, and its spin splittings have had only one test against measurement (Sakano et al., arXiv:1205.3005)."}, "notes": ["The bands, and so the gap, were made self-consistent with spin–orbit coupling, with no atom moved.", "The crystal has an inversion, which with time reversal keeps every level twofold, so no band's spins are split.", "The remaining notes are on the crystal's structure and ground state.", "Nearly all the compounds of Po from which the hull is built are copies of like elements' compounds, so a missing competing phase is likelier than usual."], "caution": "The crystal's structure or ground state is in some doubt; see the notes after the results.", "values": {"r²SCAN_gap_without_the_coupling_eV": 1.81, "r²SCAN_gap_with_the_coupling_eV": 1.84, "valence_top_at": "M", "conduction_bottom_at": "Γ", "valence_spin_splitting_meV": 0, "valence_spin_splitting_coefficient_α_eV_Å": 0, "conduction_spin_splitting_meV": 0, "conduction_spin_splitting_coefficient_α_eV_Å": 0}, "structure": {"cell": {"a": 5.38, "c": 11.47}, "sites": [["Ba", "2b", 0, 0, 0], ["Ti", "2c", "1/3", "2/3", 0.25], ["Po", "2d", "2/3", "1/3", 0.25], ["O", "12i", 0.0101, 0.3964, 0.151]], "relaxed_in": "r²SCAN", "starting_structure": "a guess, made by putting other elements into another crystal's structure, with its cell estimated from like compounds, by learned potentials and a fit to DFT's volumes"}, "ground_state": {"method": "r²SCAN", "program": "dft", "energy_above_hull_meV_per_atom": 57, "magnetic_order": "none"}, "notes_on_the_results": {"notes": ["Without the coupling, neither edge is a threefold level that lies clear of the other bands, so no split-off energy is given.", "The remaining notes are on the crystal's structure and ground state.", "Spin–orbit coupling narrows the gap in r²SCAN little, if at all. In our tests on such compounds of Pb, Bi or Po, that gap was typically 20 to 30% narrower than HSE06's, which may itself be too wide."]}, "run_times": {"this_property": ["r²SCAN+SOC single point with band energies (18 atoms, 48 k-points, with a search for the band edges over many further k-points): 3.6 min on 16 vCPUs (Intel Xeon)."]}}